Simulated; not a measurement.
{"formula": "ScZr2Ni4Si4", "space_group": "Immm", "property": "Bader charges", "method": {"name": "r²SCAN, with Bader's analysis of the density", "program": "our DFT code", "known_error": "In our tests on over 100 crystals, our DFT code's and VASP's mean charges of an element differed by 0.01 e in the median, and by about 0.3 e at most, in perchlorates, where our DFT code's match a calculation with all the electrons."}, "notes": ["Sites are numbered by element in the order of the structure's list, and are given only where an element's atoms differ by 0.05 e or more.", "A Bader charge is not an oxidation state: in a salt it's usually smaller, and in an alloy it also counts how the atoms share the space.", "Our own script averages the atoms' charges, and gives any maximum of the density on a bond between two like atoms of a non-metal or metalloid to those atoms.", "Electrons between the atoms, as in an electride, count as an atom's unless the density has a maximum there."], "values": {"mean_charges_e": {"Sc": 1.54, "Zr": 1.63, "Ni": -0.59, "Si": -0.61}, "charges_of_unlike_sites_e": {"Si1": -0.99, "Si2": -0.24}, "mean_basin_volumes_Å3": {"Sc": 10.9, "Zr": 12.9, "Ni": 13.3, "Si": 16.6}}, "structure": {"cell": {"a": 3.857, "b": 6.379, "c": 12.7}, "sites": [["Sc", "2a", 0, 0, 0], ["Zr", "4j", 0.5, 0, 0.3733], ["Ni", "8l", 0, 0.301, 0.3232], ["Si", "4h", 0, 0.193, 0.5], ["Si", "4i", 0, 0, 0.2146]], "relaxed_in": "r²SCAN", "starting_structure": "a calculated one from the Open Quantum Materials Database"}, "ground_state": {"method": "r²SCAN", "program": "our DFT code", "energy_above_hull_meV_per_atom": 11, "magnetic_order": "none"}, "run_times": {"this_property": ["Our DFT code, r²SCAN single point with Bader charges (11 atoms, 648 k-points): 13 s on 16 vCPUs (AMD EPYC)."]}}